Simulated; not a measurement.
{"formula": "La5YBi6", "space_group": "C2/m", "property": "electric field gradients and quadrupole couplings", "method": {"name": "r²SCAN+rVV10", "program": "dft", "known_error": "In our tests on 74 crystals, 83 quadrupole couplings of various elements lay typically 10% from the measured ones, and within 25% four times in five, though small ones can be far off."}, "notes": ["The gradients are for atoms at rest. Vzz is the tensor's principal value of largest size. A coupling is the size of eQVzz/h, for the isotope's tabulated quadrupole moment Q (Stone, IAEA, INDC(NDS)-0833, 2021, and for Bi arXiv:2503.19488). A site's number counts its element's sites in the structure's order. The gradients are calculated with harder PAW data than usual, which can change the gradients at elements other than Bi by about a tenth.", "Spin–orbit coupling is left out, which can move the gradients at and beside Bi. In our tests it moved some heavy elements' by next to nothing, and Bi's in Bi₂Se₃ by over half.", "At La1, La2, La3 and Y, a coarser mesh of k-points may change the gradient by up to a quarter, or by 0.04 × 10²¹ V/m² where it is small."], "structure": {"cell": {"a": 8.049, "b": 13.941, "c": 8.051, "beta": 109.48}, "sites": [["La", "2a", 0, 0, 0], ["La", "4g", 0, 0.3312, 0], ["La", "4h", 0, 0.166, 0.5], ["Y", "2d", 0, 0.5, 0.5], ["Bi", "4i", 0.2562, 0, 0.7474], ["Bi", "8j", 0.2448, 0.3366, 0.7451]], "relaxed_in": "r²SCAN+rVV10", "starting_structure": "a calculated one from the Alexandria database"}, "values": {"sites": {"La1": {"Vzz_1e21_V_per_m2": 2.24, "asymmetry": 0.22, "isotope": "139La", "quadrupole_coupling_size_MHz": 11.1, "highest_NQR_line_MHz": 2.38}, "La2": {"Vzz_1e21_V_per_m2": -1.13, "asymmetry": 0.04, "isotope": "139La", "quadrupole_coupling_size_MHz": 5.64, "highest_NQR_line_MHz": 1.21}, "La3": {"Vzz_1e21_V_per_m2": -0.19, "asymmetry": 0.22, "isotope": "139La", "quadrupole_coupling_size_MHz": 0.958, "highest_NQR_line_MHz": 0.204}, "Y": {"Vzz_1e21_V_per_m2": 0.1, "asymmetry": 0.64}, "Bi1": {"Vzz_1e21_V_per_m2": 6.24, "asymmetry": 0.11, "Vzz_axis": "along its bonds to La and Y", "isotope": "209Bi", "quadrupole_coupling_size_MHz": 63.7, "highest_NQR_line_MHz": 10.6}, "Bi2": {"Vzz_1e21_V_per_m2": 5.65, "asymmetry": 0.09, "Vzz_axis": "along its bonds to La and Y", "isotope": "209Bi", "quadrupole_coupling_size_MHz": 57.7, "highest_NQR_line_MHz": 9.61}}}, "ground_state": {"method": "r²SCAN+rVV10", "program": "dft", "energy_above_hull_meV_per_atom": 8, "magnetic_order": "none"}, "notes_on_the_results": {"notes": ["By Löwdin's projections, Bi1's p orbital along the axis of Vzz holds 1.31 electrons, and the two across it 1.29 each on average; Bi2's p orbital along the axis of Vzz holds 1.31 electrons, and the two across it 1.29 each on average. These counts move charge from anions to cations, so they compare only between sites with like neighbours, and to about 0.03 electron. In our tests an imbalance of under 0.2 electron followed the gradient poorly.", "The remaining notes are on the crystal's structure and ground state.", "Spin–orbit coupling takes the ground state's density of states at the Fermi level from 0.09 to 0.17 per eV per atom."]}, "run_times": {"this_property": ["r²SCAN+rVV10 single point with electric field gradients, 2 runs (12 atoms, 800 eV cutoff): 60 s (6×6×6 k-mesh) and 1.7 min (8×8×8 k-mesh) on 16 vCPUs (AMD EPYC).", "r²SCAN+rVV10 single point (12 atoms, 6×6×6 k-mesh): 32 s on 16 vCPUs (AMD EPYC).", "Together these used 52 vCPU-minutes."]}}